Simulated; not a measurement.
{"formula": "NbIr8", "space_group": "I4/mmm", "property": "electric field gradients and quadrupole couplings", "method": {"name": "r²SCAN", "program": "dft", "known_error": "These runs use's own PAW data, which differ from the ground state's."}, "notes": ["The gradients are for atoms at rest. Vzz is the tensor's principal value of largest size. A coupling is the size of eQVzz/h, for the isotope's tabulated quadrupole moment Q (Stone, IAEA, INDC(NDS)-0833, 2021). A site's number counts its element's sites in the structure's order.", "Spin–orbit coupling is left out, which can move the gradients at and beside Ir. In our tests it moved some heavy elements' by next to nothing, and Bi's in Bi₂Se₃ by over half."], "caution": "Some of these results are doubtful; see the notes after them.", "structure": {"cell": {"a": 8.215, "c": 3.872}, "sites": [["Nb", "2a", 0, 0, 0], ["Ir", "8h", 0.335, 0.335, 0], ["Ir", "8i", 0.3328, 0, 0]], "relaxed_in": "r²SCAN", "starting_structure": "a calculated one from the Open Quantum Materials Database"}, "values": {"sites": {"Nb": {"Vzz_1e21_V_per_m2": -0.81, "asymmetry": 0.0, "isotope": "93Nb", "quadrupole_coupling_size_MHz": 6.25, "highest_NQR_line_MHz": 1.04}, "Ir1": {"Vzz_1e21_V_per_m2": 2.34, "asymmetry": 0.37, "Vzz_axis": "at right angles to c", "isotope": "191Ir", "quadrupole_coupling_size_MHz": 46.2, "highest_NQR_line_MHz": 23.6}, "Ir2": {"Vzz_1e21_V_per_m2": 2.38, "asymmetry": 0.69, "Vzz_axis": "at right angles to c (towards a neighbouring Ir)", "isotope": "191Ir", "quadrupole_coupling_size_MHz": 47.0, "highest_NQR_line_MHz": 25.3}}}, "ground_state": {"method": "r²SCAN", "program": "dft", "energy_above_hull_meV_per_atom": 53, "magnetic_order": "none"}, "notes_on_the_results": {"notes": ["At Ir1, a coarser mesh of k-points changes the gradient by 6%.", "At Ir2, a coarser mesh of k-points changes the gradient by 7%.", "By Löwdin's projections in the DFT code, Ir1's d orbitals hold 7.87 electrons, and dxy + dx²−y² − (dxz + dyz)/2 − dz² is −0.01, with z along the axis of Vzz; Ir2's d orbitals hold 7.88 electrons, and dxy + dx²−y² − (dxz + dyz)/2 − dz² is +0.04, with z along the axis of Vzz. These counts move charge from anions to cations, so they compare only between sites with like neighbours, and to about 0.03 electron. A positive imbalance makes Vzz more positive, but uneven p orbitals, which aren't counted, often outweigh it.", "The gradient at Ir1 and Ir2 is less sure than the known error says.", "At Nb, a coarser mesh of k-points may change the gradient by up to a quarter, or by 0.04 × 10²¹ V/m² where it is small."]}, "run_times": {"this_property": ["r²SCAN single point with electric field gradients (9 atoms, 3,000 k-points): 2.8 min on 4 vCPUs (Intel Xeon).", "r²SCAN single point with electric field gradients on a coarser k-mesh as a check (9 atoms, 1,536 k-points): 85 s on 4 vCPUs (Intel Xeon).", "r²SCAN single point (9 atoms, 648 k-points): 25 s on 4 vCPUs (AMD EPYC).", "Together these used 19 vCPU-minutes."]}}